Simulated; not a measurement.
{"formula": "K4CuAuSb2", "space_group": "C2/m", "property": "band gap", "method": {"name": "HSE06, without phonons or spin–orbit coupling, but for the values that name the coupling", "program": "dft", "known_error": "In our tests on 80 compounds of Cu or Ag, HSE06 missed the measured gap by 0.35 eV on average, and was usually too narrow."}, "notes": ["The change that spin–orbit coupling makes to the gap is from HSE06 made self-consistent with it.", "Coordinates of k are in the reciprocal axes of the conventional cell."], "structure": {"cell": {"a": 7.911, "b": 10.411, "c": 6.234, "beta": 91.29}, "sites": [["K", "8j", 0.1585, 0.3302, 0.2548], ["Cu", "2a", 0, 0, 0], ["Au", "2c", 0, 0, 0.5], ["Sb", "4i", 0.2595, 0, 0.2363]], "relaxed_in": "r²SCAN+rVV10", "starting_structure": "a calculated one from the Open Quantum Materials Database"}, "values": {"band_gap_eV": 1.62, "gap_type": "indirect", "valence_top_at": "zone-boundary point k = (0, 1, 0)", "conduction_bottom_at": "Γ", "least_direct_gap_eV": 1.81, "least_direct_gap_at": "Γ", "band_gap_with_spin_orbit_eV": 1.56, "least_direct_gap_with_spin_orbit_eV": 1.75}, "ground_state": {"method": "r²SCAN+rVV10", "program": "dft", "energy_above_hull_meV_per_atom": 18, "band_gap_eV": 1.25, "band_gap_with_spin_orbit_eV": 1.18, "magnetic_order": "none"}, "run_times": {"this_property": ["HSE06 single point with band energies, 2 runs (8 atoms, bands at 1 k-point): 10 s (64 k-points) and 15 s (3×3×3 k-mesh) on 16 vCPUs.", "HSE06+SOC single point with band energies (8 atoms, 3×3×3 k-mesh, bands at 1 k-point): 65 s on 16 vCPUs (AMD EPYC).", "Together these used 24 vCPU-minutes."]}}